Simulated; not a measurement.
{"formula": "La3RuI3", "space_group": "P2_1/m", "property": "orbital make-up of the electronic states", "method": {"name": "r²SCAN+rVV10, with Löwdin's projections of the states", "program": "our DFT code", "known_error": "In our tests on 61 crystals, our DFT code and VASP agreed within 0.05 eV on a centre and 1 point on a share nine times in ten, but another choice of orbitals often changes a share by 10 to 60% of itself, and typically moves a centre by 0.1 eV, or by 0.3 for an early metal's d and 0.7 for a metal's p."}, "notes": ["Our DFT code projects the states on free atoms' orbitals, made orthogonal by Löwdin's method, and our own script averages over energy, so counts and shares are approximate.", "A shell's centre is the mean energy of the middle 80% of its filled states, over all its element's atoms, and its marks are the means around their 10% and 90% points. Its count includes its share of the bonds, so a formally empty shell has one too.", "Energies are from the Fermi level, and states are counted down to −12 eV, or −17 for La 5d and I 5p. A shell may have gaps between its marks, so its centre is a mean and needn't be a level. Weight in a distant band can pull a mark far out, and the centre too.", "Densities of states are of both spins, and are converged to about 5%, except beside narrow peaks and in dips. Those at the Fermi level are averaged over about 0.1 eV, so beside a steep edge they take in its tail.", "The rest of the states lies in shells that aren't named, such as most elements' outer s, or in no orbital, as between the atoms. Most metals' empty p shells aren't projected on, so their neighbours' counts and shares take in part of that weight.", "The d shell of La is wide enough to take in part of the neighbours' states, so its weight in the filled states and at the Fermi level can be too high.", "The f shell of La is empty in the free atom, so its count is mixed in from other states, and its weight in the filled states and at the Fermi level depends much on the projection.", "These states are calculated without spin–orbit coupling, which would split I 5p."], "caution": "The crystal's structure or ground state is in some doubt; see the notes after the results.", "structure": {"cell": {"a": 9.445, "b": 4.363, "c": 12.378, "beta": 93.4}, "sites": [["La", "2e", 0.0977, 0.25, 0.396], ["La", "2e", 0.1185, 0.25, 0.8334], ["La", "2e", 0.6792, 0.25, 0.3762], ["Ru", "2e", 0.1164, 0.25, 0.6336], ["I", "2e", 0.1376, 0.25, 0.12], ["I", "2e", 0.6091, 0.25, 0.6385], ["I", "2e", 0.6257, 0.25, 0.114]], "relaxed_in": "r²SCAN+rVV10", "starting_structure": "a measured one from the Crystallography Open Database"}, "values": {"filled_shells": {"La 5d": {"electrons_per_atom": 2.0, "centre_eV": -2.62, "lower_mark_eV": -6.4, "upper_mark_eV": -0.4}, "La 4f": {"electrons_per_atom": 0.2, "centre_eV": -2.36, "lower_mark_eV": -4.1, "upper_mark_eV": -0.9}, "Ru 4d": {"electrons_per_atom": 7.3, "centre_eV": -2.28, "lower_mark_eV": -2.9, "upper_mark_eV": -1.7}, "I 5p": {"electrons_per_atom": 5.2, "centre_eV": -4.53, "lower_mark_eV": -5.4, "upper_mark_eV": -3.7}}, "states_at_the_fermi_level_per_eV_per_atom": 0.15, "mean_states_per_eV_per_atom_in_ranges_from_the_fermi_level": {"−1.5 to 0 eV": 0.27, "−0.3 to 0 eV": 0.3, "0 to 0.3 eV": 0.42, "0 to 1.5 eV": 0.81}, "shares_at_the_fermi_level_percent": {"La 5d": 72, "La 4f": 6, "Ru 4d": 4, "I 5p": 4, "the rest": 14}, "states_at_the_fermi_level_per_eV_per_atom_of_its_element": {"La 5d": 0.24, "La 4f": 0.02, "Ru 4d": 0.044, "I 5p": 0.013}}, "ground_state": {"method": "r²SCAN+rVV10", "program": "our DFT code", "energy_above_hull_meV_per_atom": 0, "magnetic_order": "none"}, "notes_on_the_results": {"notes": ["Within 1.5 eV of the Fermi level the density of states, per eV and atom and averaged over about 0.1 eV, is highest (2.08) at the upper end of that range. Unaveraged, it is under 0.002, as in a gap or a very light band, from about −1.23 to −1.02 eV.", "The remaining notes are on the crystal's structure and ground state.", "Learned potentials relaxed some other structures of this formula and put them higher, and DFT didn't calculate them, so one may still be lower.", "The ground state's bands, in r²SCAN+rVV10, touch or overlap only slightly, and that functional can close a real gap."]}, "run_times": {"this_property": ["Our DFT code, r²SCAN+rVV10 single point with density of states (14 atoms, 63 k-points, 630-point k-mesh for the density of states): 79 s on 16 vCPUs (AMD EPYC)."]}}